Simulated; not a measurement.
{"formula": "LaSiBO5", "space_group": "P3_1", "property": "electronic permittivity and Born charges", "method": {"name": "HSE06 perturbation theory, with the ions held, on the structure from r²SCAN", "program": "dft", "known_error": "In our tests of HSE06 on 19 crystals without moments, the electronic permittivity was typically 2% from the measured one, and at worst 35% too low."}, "notes": ["The indices and the reflectance, at normal incidence, hold well below the gap and above the vibrations, and the polarisability is by Clausius and Mossotti's relation. A single permittivity is a mean over directions, and the single index and the reflectance follow from the mean electronic permittivity. The principal indices are listed lowest first, and the birefringence is their spread.", "Tensors have x along a and y in the plane of a and b, and a Born tensor is that of the atom at its site's listed position, with a row for each direction of the field. An element's sites are numbered in the structure's order.", "The structure's stability wasn't tested in HSE06.", "The remaining notes are on the crystal's structure and ground state.", "The gap in r²SCAN is typically 20 to 30% too narrow, by our tests."], "values": {"electronic_permittivity": 3.14, "refractive_index": 1.77, "principal_refractive_indices": [1.767, 1.767, 1.784], "birefringence": 0.017, "reflectance_below_the_gap": 0.078, "electronic_polarisability_Å3_per_formula_unit": 9.18, "electronic_permittivity_tensor": [[3.12, 0, 0], [0, 3.12, 0], [0, 0, 3.18]], "born_charges_e": [{"site": "La", "mean": 4.12, "tensor": [[4.37, 0.22, -0.11], [0.25, 4.02, -0.19], [-0.08, -0.2, 3.97]]}, {"site": "Si", "mean": 3.24, "tensor": [[3.23, 0.03, 0.01], [-0.01, 2.93, -0.2], [0.06, -0.16, 3.57]]}, {"site": "B", "mean": 2.52, "tensor": [[2.43, 0.06, 0.1], [0.02, 2.63, 0.23], [0.04, 0.12, 2.51]]}, {"site": "O1", "mean": -1.86, "tensor": [[-2.08, 0.02, -0.4], [0.05, -1.26, 0.27], [-0.41, 0.29, -2.26]]}, {"site": "O2", "mean": -2.04, "tensor": [[-1.3, -0.34, -0.07], [-0.36, -2.65, -0.21], [-0.07, -0.21, -2.17]]}, {"site": "O3", "mean": -1.96, "tensor": [[-2.13, 0.3, 0.38], [0.26, -2.04, -0.2], [0.33, -0.25, -1.7]]}, {"site": "O4", "mean": -1.97, "tensor": [[-2.48, 0.19, 0.2], [0.26, -1.72, -0.17], [0.19, -0.16, -1.72]]}, {"site": "O5", "mean": -2.06, "tensor": [[-1.31, 0.34, 0.07], [0.35, -2.65, -0.21], [0.08, -0.17, -2.2]]}]}, "structure": {"cell": {"a": 6.89, "c": 6.738}, "sites": [["La", "3a", -0.0008, 0.4094, 0], ["Si", "3a", 0.4155, 0.002, 0.1683], ["B", "3a", 0.0122, 0.8989, 0.979], ["O", "3a", 0.0524, 0.0011, 0.7851], ["O", "3a", 0.1348, 0.6068, 0.6611], ["O", "3a", 0.1532, 0.3465, 0.361], ["O", "3a", 0.3324, 0.1414, 0.3136], ["O", "3a", 0.5458, 0.3987, 0.6716]], "relaxed_in": "r²SCAN", "starting_structure": "a calculated one from the Materials Project"}, "ground_state": {"method": "r²SCAN", "program": "dft", "energy_above_hull_meV_per_atom": 0, "magnetic_order": "none"}, "run_times": {"this_property": ["HSE06 single point (24 atoms, 12 k-points): 23 s on 16 vCPUs (Intel Xeon).", "HSE06 DFPT permittivity and Born charges with their ground state (24 atoms, 12 k-points, further k-points of its own for the field's response): 86 s on 16 vCPUs (Intel Xeon).", "Together these used 29 vCPU-minutes."]}}